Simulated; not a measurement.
{"formula": "Ti2Si2O7", "space_group": "C2/m", "property": "surface energy and band edges", "of": {"face": "(0 1 0)", "termination": "Ti, with 2 O at 0.26 Å beneath it as cut"}, "method": {"name": "r²SCAN+U (U = 1.4 eV on Ti) on a slab", "program": "dft"}, "notes": ["The cut breaks 13.9 Ti–O (2.07 Å) bonds per nm², for the two new faces together.", "In the slab, the orbitals that have a U started from the crystal's own filling. The free atoms were slightly shaken. The outer ions' other fillings weren't searched, and one may lie lower.", "The slab is bare and stoichiometric. A learned potential (PET-OMat) chose its cut and starting positions, from which r²SCAN+U relaxed it.", "The remaining notes are on the crystal's structure and ground state.", "r²SCAN+U can choose the wrong magnetic order, or give one to a crystal that really has none.", "A U can give moments to a compound with one d electron that really has none, as it does the metal SrVO₃, and VO₂, whose ions really pair."], "caution": "Some of these results are doubtful; see the notes after them.", "values": {"surface_energy_J_per_m2": null, "ionisation_energy_eV": null, "electron_affinity_eV": null}, "structure": {"cell": {"a": 6.401, "b": 8.435, "c": 4.606, "beta": 101.97}, "sites": [["Ti", "4g", 0, 0.3106, 0], ["Si", "4i", 0.2282, 0, 0.4067], ["O", "2c", 0, 0, 0.5], ["O", "4i", 0.3957, 0, 0.7249], ["O", "8j", 0.2397, 0.1589, 0.2075]], "relaxed_in": "r²SCAN+U (U = 1.4 eV on Ti)", "starting_structure": "a calculated one from the Open Quantum Materials Database", "slab": {"atoms": 33, "thickness_A": 12.7, "surface_cell": {"a": 4.61, "b": 6.4, "gamma": 78.0}}}, "ground_state": {"method": "r²SCAN+U", "program": "dft", "energy_above_hull_meV_per_atom": 3, "magnetic_order": "antiferromagnetic"}, "notes_on_the_results": {"notes": ["Those differ slightly, which adds to the error of any difference between the runs, and can by itself fail a check.", "The slab, or the cell that it's set against, may not have kept the crystal's state of spins and orbitals. So its figures are unreliable, and none is given as a value."], "on_the_method": {"known_error": "None applies, since it gives no value."}}, "run_times": {"this_property": ["The learned potential PET-OMat, first guess at the structure, which DFT may not use (11 atoms): 10 s on 4 vCPUs (Intel Xeon).", "The learned potential PET-OMat, screening and relaxations of candidate slabs, 3 runs (at most 96 atoms): from 81 s (1 face) to 8.9 min (14 faces) on 16 vCPUs (AMD EPYC), summing to 12 min.", "r²SCAN+U relaxation in a fixed cell, 2 runs (33 atoms, 16 k-points, spin-polarised, cell with vacuum): 9.2 min (8 steps) and 20 min (20 steps) on 16 vCPUs (AMD EPYC).", "r²SCAN+U single point, 3 runs (11 atoms, spin-polarised): from 17 s (96 k-points) to 26 s (120 k-points) on 4 vCPUs (AMD EPYC), summing to 61 s.", "r²SCAN+U single point, 11 runs (spin-polarised): from 11 s (11 atoms, 288 k-points) to 1.7 min (66 atoms, 20 k-points, cell with vacuum) on 16 vCPUs (AMD EPYC), summing to 7.0 min.", "r²SCAN+U relaxation in a fixed cell, 9 runs (spin-polarised): from 17 s (11 atoms, 100 k-points, 6 steps) to 4.2 min (66 atoms, 6 k-points, cell with vacuum, 18 steps) on 16 vCPUs (AMD EPYC), summing to 13 min.", "r²SCAN+U single point with band energies, 2 runs (bands at 38 k-points, spin-polarised, cell with vacuum): 93 s (44 atoms, 20 k-points) and 2.9 min (55 atoms, 36 k-points) on 16 vCPUs (AMD EPYC).", "r²SCAN+U single point with band energies (11 atoms, 75 k-points, bands at 1 k-point, spin-polarised): 15 s on 4 vCPUs (AMD EPYC).", "HSE06 single point with band energies (11 atoms, 75 k-points, bands at 3 k-points, spin-polarised): 36 s on 16 vCPUs (AMD EPYC).", "HSE06 single point, 2 runs (33 atoms, spin-polarised, cell with vacuum): 24 min (9 k-points) and 30 min (16 k-points) on 16 vCPUs (AMD EPYC).", "r²SCAN+U single point (55 atoms, 16 k-points, spin-polarised, cell with vacuum): 20 min on 16 vCPUs (AMD EPYC).", "Together these used 38 vCPU-hours.", "These runs were for 4 cuts of its faces together."]}}